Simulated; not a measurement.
{"formula": "ScMoNi6", "space_group": "Pmm2", "property": "electric field gradients and quadrupole couplings", "method": {"name": "r²SCAN", "program": "our DFT code", "known_error": "In our tests on 74 crystals, 83 quadrupole couplings of various elements lay typically 10% from the measured ones, and within 25% four times in five, though small ones can be far off."}, "notes": ["The gradients are for atoms at rest. Vzz is the tensor's principal value of largest size. A coupling is the size of eQVzz/h, for the isotope's tabulated quadrupole moment Q (Stone, IAEA, INDC(NDS)-0833, 2021). A site's number counts its element's sites in the structure's order.", "The gradient at Ni1, Ni2, Ni3 and Ni4 is less sure than the known error says. In our repeats of gradients over 0.3 × 10²¹ V/m² that passed our other checks, our DFT code's and VASP's sizes differed by over a quarter at 17 of 48 sites of Ni and 12 of 44 of Ir, against 4% of all others."], "caution": "Some of these results are doubtful; see the notes after them.", "values": {"sites": {"Sc": {"Vzz_1e21_V_per_m2": 0.45, "asymmetry": 0.83, "Vzz_axis": "along b (towards a neighbouring Ni)", "isotope": "45Sc", "quadrupole_coupling_size_MHz": 2.38, "highest_NQR_line_MHz": 0.473}, "Mo": {"Vzz_1e21_V_per_m2": 3.11, "asymmetry": 0.49, "isotope": "95Mo", "quadrupole_coupling_size_MHz": 1.66, "highest_NQR_line_MHz": 0.476}, "Ni1": {"Vzz_1e21_V_per_m2": -3.12, "asymmetry": 0.99, "isotope": "61Ni", "quadrupole_coupling_size_MHz": 12.2, "highest_NQR_line_MHz": 7.04}, "Ni2": {"Vzz_1e21_V_per_m2": 4.28, "asymmetry": 0.05, "isotope": "61Ni", "quadrupole_coupling_size_MHz": 16.8, "highest_NQR_line_MHz": 8.38}, "Ni3": {"Vzz_1e21_V_per_m2": 1.94, "asymmetry": 0.46, "isotope": "61Ni", "quadrupole_coupling_size_MHz": 7.58, "highest_NQR_line_MHz": 3.92}, "Ni4": {"Vzz_1e21_V_per_m2": 2.45, "asymmetry": 0.01, "isotope": "61Ni", "quadrupole_coupling_size_MHz": 9.61, "highest_NQR_line_MHz": 4.81}}}, "structure": {"cell": {"a": 4.14, "b": 5.1, "c": 4.532}, "sites": [["Sc", "1a", 0, 0, 0], ["Mo", "1d", 0.5, 0.5, 0.3028], ["Ni", "1b", 0, 0.5, 0.9817], ["Ni", "1c", 0.5, 0, 0.3617], ["Ni", "2g", 0, 0.2577, 0.4922], ["Ni", "2h", 0.5, 0.2642, 0.8088]], "relaxed_in": "r²SCAN", "starting_structure": "a calculated one, made by putting other elements into a structure from the Materials Project or the Crystallography Open Database and relaxing it with the learned potential PET-OMat"}, "ground_state": {"method": "r²SCAN", "program": "our DFT code", "energy_above_hull_meV_per_atom": 24, "magnetic_order": "none"}, "notes_on_the_results": {"notes": ["At Mo, Ni1, Ni2, Ni3 and Ni4, a coarser mesh of k-points may change the gradient by up to a quarter, or by 0.04 × 10²¹ V/m² where it is small.", "Where the asymmetry is near 1, Vzz's sign and axis say little."]}, "run_times": {"this_property": ["Our DFT code, r²SCAN single point with electric field gradients, 2 runs (8 atoms): 38 s (1,980 k-points) and 59 s (4,004 k-points) on 16 vCPUs (AMD EPYC)."]}}